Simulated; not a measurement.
{"series": "Loss of X from Ti(SiH3)X3 as a radical, in the gas", "what_changes": "the ligand X", "about": "These values are gathered from the members' own records, and the series may have further members that aren't given here. A pair of members is compared in the methods that have both. The methods disagree on it if two put it in opposite orders, each by more than any stated margin, and it's otherwise too close to tell if one is within that margin. Signs are counted likewise. A percentage is null where the mean size is within the margin. Agreement between methods doesn't show that they're right.", "quantities": [{"quantity": "the reaction's enthalpy at 298 K, in kJ/mol", "methods_and_checks": ["Single points, in Gaussian bases, on PBE0-D3(BJ) structures, with shared vibrational and spin–orbit terms. CCSD(T) is in a triple-zeta basis, with MP2's correction to quadruple zeta. A member may never have been made. The check that follows covers only the members that are marked as within it. On 30 measured transition metals' bond enthalpies (nearly all to F, Cl or methyl, and none of them to Zr or Hf), ωB97M-V is off by a mean of 18 kJ/mol (4.8%), and passes the marks that were set beforehand."], "members": [{"member": "Ti(SiH3)Cl3 (X = Cl)", "note": "It's within the check.", "ωB97M-V": 403.3, "PBE0-D3(BJ)": 412.4, "r²SCAN-D4": 443.3, "ωB97M(2)": 425.8, "CCSD(T)": 424.4}, {"member": "Ti(SiH3)(NMe2)3 (X = NMe2, dimethylamido)", "note": "ωB97M-V's reaction energy is 39 kJ/mol below CCSD(T)'s 391 (both electronic), so the main value is unsure.", "ωB97M-V": 339.7, "PBE0-D3(BJ)": 337.8, "r²SCAN-D4": 349.1, "ωB97M(2)": 372.0, "CCSD(T)": 379.0}, {"member": "Ti(SiH3)(OMe)3 (X = OMe, methoxo)", "note": "ωB97M-V's reaction energy is 35 kJ/mol below CCSD(T)'s 457 (both electronic), so the main value is unsure.", "ωB97M-V": 406.5, "PBE0-D3(BJ)": 406.7, "r²SCAN-D4": 428.9, "ωB97M(2)": 433.4, "CCSD(T)": 441.9}], "agreement": {"margin": 4.0, "all methods": {"on_each_member's_sign": {"agree": 3, "disagree": 0}, "on_each_pair's_order": {"agree": 2, "disagree": 1}}, "PBE0-D3(BJ) against ωB97M-V": {"on_each_member's_sign": {"agree": 3, "disagree": 0}, "on_each_pair's_order": {"agree": 2, "disagree": 0, "too_close_to_tell": 1}, "mean_difference": 2.47, "mean_absolute_difference_as_percent_of_the_mean_size": 1.0, "mean_absolute_difference_in_changes_between_members_as_percent_of_their_mean_size": 16.5}, "r²SCAN-D4 against ωB97M-V": {"on_each_member's_sign": {"agree": 3, "disagree": 0}, "on_each_pair's_order": {"agree": 2, "disagree": 0, "too_close_to_tell": 1}, "mean_difference": 23.9, "mean_absolute_difference_as_percent_of_the_mean_size": 6.2, "mean_absolute_difference_in_changes_between_members_as_percent_of_their_mean_size": 45.8}, "ωB97M(2) against ωB97M-V": {"on_each_member's_sign": {"agree": 3, "disagree": 0}, "on_each_pair's_order": {"agree": 2, "disagree": 0, "too_close_to_tell": 1}, "mean_difference": 27.2, "mean_absolute_difference_as_percent_of_the_mean_size": 7.1, "mean_absolute_difference_in_changes_between_members_as_percent_of_their_mean_size": 14.7}, "CCSD(T) against ωB97M-V": {"on_each_member's_sign": {"agree": 3, "disagree": 0}, "on_each_pair's_order": {"agree": 2, "disagree": 0, "too_close_to_tell": 1}, "mean_difference": 31.9, "mean_absolute_difference_as_percent_of_the_mean_size": 8.3, "mean_absolute_difference_in_changes_between_members_as_percent_of_their_mean_size": 27.2}}}, {"quantity": "the length of the bond that breaks, in Å", "methods_and_checks": ["Relaxed in PBE0-D3(BJ), in the DFT code. On 33 measured gas-phase bond lengths, PBE0-D3(BJ) is off by a mean of 0.009 Å (0.5%), and passes the marks that were set beforehand."], "members": [{"member": "Ti(SiH3)Cl3 (X = Cl)", "PBE0-D3(BJ)": 2.169}, {"member": "Ti(SiH3)(NMe2)3 (X = NMe2, dimethylamido)", "PBE0-D3(BJ)": 1.878}, {"member": "Ti(SiH3)(OMe)3 (X = OMe, methoxo)", "PBE0-D3(BJ)": 1.765}]}]}